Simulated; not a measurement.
{"formula": "Na2SO4", "space_group": "Fddd", "property": "relaxed structure and ground state", "method": {"name": "r²SCAN+D3", "program": "dft", "in_general": "The crystal is relaxed with density functional theory in a plane-wave PAW code, using r²SCAN+D3, with spin. That is r²SCAN, a meta-GGA functional, with the D3(BJ) correction for dispersion forces. DFT starts from a learned potential's guess (PET-MAD or PET-OMat) where that lies near the starting structure, and from the starting structure too where the guess goes far. A few collinear magnetic orders are tried wherever a moment survives, and the relaxation keeps the starting symmetry unless such an order lowers it. All this is at 0 K, for perfectly ordered crystals, without zero-point energy, spin–orbit coupling or a Hubbard U. D3 adds an attraction between pairs of atoms, whose strength goes by their elements and their numbers of neighbours. It is used with Becke–Johnson damping and without its three-body term. D4 has one, but its pair terms differ too, since they depend on charges and have other fitted numbers. In the binding between layers, chains or molecules, that difference outweighed the triples in about half of 38 crystals that we compared. For some elements the pairs' strength can change abruptly with the number of neighbours, which put steps of up to 75 meV per atom in the energies of their measured crystals as we scaled the cells. Such steps turned up with Cr, Mn, Fe, Co, Ni, Ge, Mo, Tc, Ru, Pd, In, Sn, W, Re, Tl and Pb, though seldom with some of them."}, "values": {"volume_Å3_per_atom": 12.21, "density_g_per_cm3": 2.76, "formation_energy_eV_per_atom": -2.012, "band_gap_eV": 6.05, "least_direct_gap_eV": 6.08, "magnetic_order": "none"}, "structure": {"origin_choice": 2, "cell": {"a": 5.818, "b": 9.634, "c": 12.203}, "sites": [["Na", "16f", 0.125, 0.4409, 0.125], ["S", "8a", 0.125, 0.125, 0.125], ["O", "32h", 0.022, 0.2841, 0.4436]], "relaxed_in": "r²SCAN+D3", "starting_structure": "a measured one from the Crystallography Open Database", "before_relaxation": {"space_group": "Fddd", "origin_choice": 2, "cell": {"a": 5.868, "b": 9.829, "c": 12.302}, "sites": [["Na", "16f", 0.125, 0.4416, 0.125], ["S", "8a", 0.125, 0.125, 0.125], ["O", "32h", 0.0207, 0.2862, 0.4428]]}}, "measured": ["Measured at an unlisted temperature: a = 5.868 Å, b = 9.829 Å and c = 12.302 Å (Hawthorne and Ferguson, The Canadian Mineralogist 13, 181, 1975; COD 9004092). The relaxed volume is 3.6% smaller. In the measured cell, the relaxed fractional coordinates put every atom within 0.03 Å of its measured place."], "notes_on_the_results": {"notes": ["Relaxed Na₂SO₄: space group Fddd, 14 atoms in the primitive cell, 12.21 Å³ per atom, 2.76 g/cm³", "Neighbours: Na has 6 O (2 at 2.31, 2 at 2.39 and 2 at 2.48 Å). S has 4 O at 1.48 Å. O has 1 S at 1.48 Å and 3 Na (1 at 2.31, 1 at 2.39 and 1 at 2.48 Å). The shortest Na–Na distance is 3.17 Å.", "Formation energy: −2.012 eV per atom, from bcc Na (space group Im-3m), orthorhombic S₈ (space group Fddd) and O₂ molecules.", "Magnetism: no moments survive from a start with parallel spins.", "Band gap (r²SCAN+D3): 6.05 eV, indirect, from a point near k = (0, 0.33, 0) to Γ. At their nearest, the two edges' k-points lie 0.22 Å⁻¹ apart. The least direct gap is 6.08 eV, at Γ. Here k is in the reciprocal axes of the conventional cell."]}, "run_times": {"this_calculation": ["r²SCAN+D3 single point, 2 runs (14 atoms): 6 s (245 k-points) and 10 s (63 k-points, spin-polarised) on 4 vCPUs (AMD EPYC).", "r²SCAN+D3 relaxation (14 atoms, 63 k-points, 5 steps): 12 s on 4 vCPUs (AMD EPYC).", "r²SCAN+D3 single point with band energies, 2 runs (14 atoms, 63 k-points): 3 s (bands at 18 k-points) and 7 s (bands at 72 k-points) on 4 vCPUs (AMD EPYC).", "s-dftd3, D3 dispersion energies at several volumes (14 atoms): 1 s on 4 vCPUs (AMD EPYC).", "Together these used 2.6 vCPU-minutes."]}}